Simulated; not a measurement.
{"formula": "TaMo2O6", "space_group": "P4_2nm", "property": "Raman spectrum", "method": {"name": "harmonic modes at Γ, from force constants by displacements in r²SCAN+U", "program": "The DFT code, with our own scripts for the modes and their symmetries", "known_error": "In our tests on 11 magnets with a gap, ten of them with a U, half of 62 measured Raman lines were met within 1.2%, and nine in ten within 3.8%; none of those crystals had an imaginary mode at Γ."}, "notes": ["Only a few kinds of bond are examined in naming a mode's motion, so it may also stretch others.", "Scattering by magnons is left out.", "A negative frequency is an imaginary one.", "The values leave out spin–orbit coupling.", "The remaining notes are on the crystal's structure and ground state.", "The gap in r²SCAN+U may be too narrow, but a U on Mo or W can also open a gap in a crystal that is really a metal.", "r²SCAN+U can choose the wrong magnetic order, or give one to a crystal that really has none.", "With a U, an order of the d orbitals can distort a crystal far more than it really does."], "caution": "Some of these results are doubtful; see the notes after them.", "structure": {"cell": {"a": 4.763, "c": 9.396}, "sites": [["Ta", "2a", 0, 0, 0], ["Mo", "2a", 0, 0, 0.3331], ["Mo", "2a", 0, 0, 0.664], ["O", "4c", 0.1898, 0.1898, 0.1588], ["O", "4c", 0.2012, 0.2012, 0.8394], ["O", "4c", 0.2064, 0.2064, 0.4931]], "relaxed_in": "r²SCAN+U (U = 2.7 eV on Mo)", "starting_structure": "a calculated one from the Alexandria database"}, "values": {"lines_allowed_by_symmetry": 34, "strongest_line_cm-1": null, "strongest_line_percent_of_area": null, "strongest_line_efficiency_1e-9_per_cm_per_sr": null, "total_efficiency_1e-9_per_cm_per_sr": null, "lines": [{"frequency_cm-1": -209, "symmetry": "E", "kinetic_energy_and_motion": "O 76%"}, {"frequency_cm-1": 93, "symmetry": "E", "kinetic_energy_and_motion": "Ta 69%, Mo 25%"}, {"frequency_cm-1": 136, "symmetry": "B1", "kinetic_energy_and_motion": "O 100%"}, {"frequency_cm-1": 150, "symmetry": "B2", "kinetic_energy_and_motion": "Ta 63%, Mo 32%"}, {"frequency_cm-1": 168, "symmetry": "E", "kinetic_energy_and_motion": "Mo 73%, O 18%"}, {"frequency_cm-1": 215, "symmetry": "E", "kinetic_energy_and_motion": "Mo 42%, Ta 35%, O 23%"}, {"frequency_cm-1": 215, "symmetry": "B2", "kinetic_energy_and_motion": "Mo 57%, Ta 28%"}, {"frequency_cm-1": 224, "symmetry": "A1", "kinetic_energy_and_motion": "Ta 57%, Mo 28%, O 15%"}, {"frequency_cm-1": 241, "symmetry": "E", "kinetic_energy_and_motion": "Mo 76%, O 19%"}, {"frequency_cm-1": 252, "symmetry": "B2", "kinetic_energy_and_motion": "Mo 85%"}, {"frequency_cm-1": 263, "symmetry": "E", "kinetic_energy_and_motion": "O 78%"}, {"frequency_cm-1": 275, "symmetry": "A1", "kinetic_energy_and_motion": "Mo 93%"}, {"frequency_cm-1": 284, "symmetry": "E", "kinetic_energy_and_motion": "Mo 69%, Ta 17%"}, {"frequency_cm-1": 303, "symmetry": "E", "kinetic_energy_and_motion": "O 94%"}, {"frequency_cm-1": 317, "symmetry": "B1", "kinetic_energy_and_motion": "O 100%"}, {"frequency_cm-1": 348, "symmetry": "E", "kinetic_energy_and_motion": "O 77%, Mo 20%"}, {"frequency_cm-1": 383, "symmetry": "B1", "kinetic_energy_and_motion": "O 100%"}, {"frequency_cm-1": 388, "symmetry": "A1", "kinetic_energy_and_motion": "O 64%, Mo 36%; stretches Mo–O"}, {"frequency_cm-1": 425, "symmetry": "E", "kinetic_energy_and_motion": "O 95%; stretches Ta–O and Mo–O"}, {"frequency_cm-1": 434, "symmetry": "E", "kinetic_energy_and_motion": "O 94%; stretches Mo–O"}, {"frequency_cm-1": 443, "symmetry": "B2", "kinetic_energy_and_motion": "O 92%; stretches Mo–O"}, {"frequency_cm-1": 485, "symmetry": "A1", "kinetic_energy_and_motion": "O 99%; stretches Mo–O"}, {"frequency_cm-1": 492, "symmetry": "E", "kinetic_energy_and_motion": "O 93%; stretches Mo–O"}, {"frequency_cm-1": 522, "symmetry": "A1", "kinetic_energy_and_motion": "O 99%; stretches Mo–O"}, {"frequency_cm-1": 537, "symmetry": "E", "kinetic_energy_and_motion": "O 96%; stretches Mo–O and Ta–O"}, {"frequency_cm-1": 552, "symmetry": "B2", "kinetic_energy_and_motion": "O 93%; stretches Mo–O"}, {"frequency_cm-1": 581, "symmetry": "B2", "kinetic_energy_and_motion": "O 97%; stretches Mo–O and Ta–O"}, {"frequency_cm-1": 583, "symmetry": "E", "kinetic_energy_and_motion": "O 96%; stretches Mo–O and Ta–O"}, {"frequency_cm-1": 613, "symmetry": "B2", "kinetic_energy_and_motion": "O 94%; stretches Mo–O"}, {"frequency_cm-1": 616, "symmetry": "A1", "kinetic_energy_and_motion": "O 100%; stretches Mo–O"}, {"frequency_cm-1": 672, "symmetry": "A1", "kinetic_energy_and_motion": "O 99%; stretches Mo–O"}, {"frequency_cm-1": 713, "symmetry": "B2", "kinetic_energy_and_motion": "O 93%; stretches Ta–O and Mo–O"}, {"frequency_cm-1": 797, "symmetry": "A1", "kinetic_energy_and_motion": "O 100%; stretches Ta–O and Mo–O"}, {"frequency_cm-1": 808, "symmetry": "B2", "kinetic_energy_and_motion": "O 98%; stretches Ta–O and Mo–O"}], "optical_modes_by_where_symmetry_allows_them": {"Raman": "3B1 + 9B2", "Raman and infrared": "8A1 + 14E", "neither Raman nor infrared": "3A2"}}, "ground_state": {"method": "r²SCAN+U", "program": "dft", "energy_above_hull_meV_per_atom": 16, "magnetic_order": "antiferromagnetic"}, "notes_on_the_results": {"notes": ["The lines' areas aren't calculated. The DFT code gives a magnet's only in a GGA, and in PBEsol without a U this one has no gap, or almost none.", "An imaginary frequency means that in r²SCAN+U the crystal would distort along that vibration. Moving the atoms along the vibration at 209i cm⁻¹ would lower the space group to Cm or Pc, or further, depending on how its components are combined.", "Its harmonic spectrum, by frozen waves, has a mode of 207i cm⁻¹ at Γ, so the crystal may distort at 0 K, and all of this is for the undistorted structure.", "The remaining notes are on the crystal's structure and ground state.", "The crystal's relaxation began in space group P4_2/mnm with 18 atoms in the primitive cell, and didn't keep that symmetry.", "A U works against bonds between atoms of Mo or W, and favours moments in their place. In this crystal, atoms of Mo or W have moments, and their polyhedra share edges or faces. Not all such neighbours really bond. But if these do, their moments, their couplings and the gap may be false, and a form with shorter bonds may be more stable. An oxide may also seem much more stable than it is: of 36 with such moments, the U lowered the energy above the hull in 28, and by over 100 meV per atom in 11."]}, "run_times": {"this_property": ["r²SCAN+U finite-difference Γ-point phonons with their ground state (18 atoms, 100 k-points, spin-polarised): 16 min on 16 vCPUs (AMD EPYC).", "PBEsol single point (18 atoms, 75 k-points, spin-polarised): 15 s on 4 vCPUs (AMD EPYC).", "Together these used 4.3 vCPU-hours."]}}